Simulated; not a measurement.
{"formula": "Hf4Ti2Al3C3", "space_group": "C2/c", "property": "relaxed structure and formation energy", "method": {"name": "r²SCAN", "program": "dft", "known_error": "On alloys and other crystals with few anions or none in our tests, it missed measured formation enthalpies by 0.05 eV per atom and volumes by 1.5% on average. Its competing phases and elements may have used any of our builds. Put on one zero, their energies agreed within 0.13 meV per atom in nine of ten, but about one magnetic run in fifty ended in another state."}, "notes": ["A learned potential took the relaxation's first steps, and DFT finished it. No distortion of lower symmetry was looked for, except any that an order of spins or orbitals brings, so the crystal may be unstable against one.", "The values with spin–orbit coupling rest on a further run, with no atom moved. All the others leave it out.", "The hull is built from a list of measured and predicted phases of these elements, in the same method. Most of those were relaxed by a learned potential and then loosely by DFT, which in a few left the potential's cell as it was.", "In our tests the cohesive energies of 22 transition metals missed by 0.4 eV per atom on average, and a compound carries its elements' errors in proportion.", "The states at the Fermi level are averaged over about 0.1 eV.", "A label such as Hf1 counts that element's sites, in the structure's order.", "Our list of phases has no other structure of this formula, so none was compared."], "structure": {"cell": {"a": 9.6, "b": 5.543, "c": 14.439, "beta": 102.8}, "sites": [["Hf", "8f", 0.1133, 0.0822, 0.0897], ["Hf", "8f", 0.2196, 0.0837, 0.4103], ["Ti", "8f", 0.0574, 0.4162, 0.9207], ["Al", "4e", 0, 0.8851, 0.25], ["Al", "8f", 0.151, 0.4322, 0.2498], ["C", "4c", 0.25, 0.25, 0], ["C", "8f", 0.0817, 0.2548, 0.5]], "relaxed_in": "r²SCAN", "before_relaxation": {"source": "a calculated one from the Open Quantum Materials Database", "space_group": "C2/c", "cell": {"a": 9.627, "b": 5.56, "c": 14.468, "beta": 102.82}, "sites": [["Hf", "8f", 0.1132, 0.0822, 0.0895], ["Hf", "8f", 0.2197, 0.0835, 0.4105], ["Ti", "8f", 0.0573, 0.4165, 0.9206], ["Al", "4e", 0, 0.8837, 0.25], ["Al", "8f", 0.151, 0.4314, 0.2498], ["C", "4c", 0.25, 0.25, 0], ["C", "8f", 0.082, 0.254, 0.5]]}}, "values": {"formation_energy_eV_per_atom": -0.767, "energy_above_hull_meV_per_atom": 31, "cohesive_energy_eV_per_atom": 6.47, "band_gap_eV": 0.0, "states_at_fermi_level_per_eV_per_atom": 0.31, "unenhanced_sommerfeld_coefficient_mJ_per_K2_per_mol_of_atoms": 0.74, "density_g_per_cm3": 8.22, "volume_Å3_per_atom": 15.61, "magnetic_order": "none", "formation_energy_with_spin_orbit_eV_per_atom": -0.769, "band_gap_with_spin_orbit_eV": 0.0, "states_at_fermi_level_with_spin_orbit_per_eV_per_atom": 0.31, "dimensions_of_bonding": 3, "is_polar": false, "nearest_neighbours_Å": {"Ti–C": 2.14, "Hf–C": 2.24, "Al–Al": 2.9}, "neighbours": {"Hf1 and Hf2": "3 C at 2.24 to 2.26 Å, 3 Al at 2.98 Å, 4 Ti at 3.01 to 3.21 Å and 5 Hf at 3.12 to 3.21 Å", "Ti": "3 C (2 at 2.14 and 1 at 2.15 Å), 1 Ti at 2.90 Å, 3 Al at 2.93 Å and 8 Hf (2 at 3.01, 4 at 3.20 and 2 at 3.21 Å)", "Al1 and Al2": "2 Al at 2.90 Å, 2 Ti at 2.93 Å and 4 Hf at 2.98 Å", "C1": "2 Ti at 2.15 Å and 4 Hf at 2.24 Å [CTi₂Hf₄ octahedron, angles 87 to 93°]", "C2": "2 Ti at 2.14 Å and 4 Hf (2 at 2.24 and 2 at 2.26 Å) [CTi₂Hf₄ octahedron, angles 86 to 94°]"}, "lowest_mixture_of_other_formulas": [{"formula": "Hf2Ti4Al3C3", "space_group": "C2/c", "share_of_atoms": 0.5, "formation_energy_eV_per_atom": -0.803, "structure_is_from": "OQMD"}, {"formula": "Hf6Al7", "space_group": "R-3m", "share_of_atoms": 0.181, "formation_energy_eV_per_atom": -0.489, "structure_is_from": "Alexandria"}, {"formula": "Hf3AlC2", "space_group": "P6_3/mmc", "share_of_atoms": 0.167, "formation_energy_eV_per_atom": -0.898, "structure_is_by_analogy": true}, {"formula": "Hf6C5", "space_group": "C2/m", "share_of_atoms": 0.153, "formation_energy_eV_per_atom": -1.04, "structure_is_from": "Alexandria"}], "energy_above_that_mixture_meV_per_atom": 31}, "notes_on_the_results": {"notes": ["Through its 3 C, each Hf shares edges with 2 Hf and 1 Ti, and corners with 5 Hf (Hf–C–Hf 91 to 180°) and 4 Ti. Through its 3 C, Ti shares edges with 2 Hf and 1 Ti, and corners with 8 Hf and 1 Ti (Ti–C–Ti 180°). That count leaves out Al.", "The formation energy is relative to hcp Hf, ω-Ti (lower in r²SCAN than its usual form), fcc Al and graphite.", "No lower state came from starting with parallel or opposed spins."]}, "run_times": {"relaxation_and_ground_state": ["The learned potential PET-MAD, first guess at the structure, which DFT may not use (24 atoms): 9 s on 4 vCPUs (AMD EPYC).", "r²SCAN single point, 13 runs: from 18 s (24 atoms, 90 k-points, light settings) to 1.9 min (48 atoms, 60 k-points, spin-polarised, light settings) on 16 vCPUs (Intel Xeon), summing to 9.7 min.", "r²SCAN relaxation, 2 runs (24 atoms): 63 s (120 k-points, 6 steps) and 68 s (243 k-points, 4 steps) on 16 vCPUs (Intel Xeon).", "r²SCAN single point with band energies (24 atoms, 120 k-points, bands at 164 k-points): 76 s on 16 vCPUs (Intel Xeon).", "r²SCAN single point with density of states (24 atoms, 54 k-points, 432-point k-mesh for the density of states): 45 s on 16 vCPUs (Intel Xeon).", "r²SCAN+SOC single point with density of states (24 atoms, 54 k-points, 432-point k-mesh for the density of states): 2.0 min on 16 vCPUs (Intel Xeon).", "Together these used 4.2 vCPU-hours."]}}